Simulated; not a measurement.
{"formula": "Sc4Co3Cu", "space_group": "P4/mmm", "property": "plasma frequency and Fermi velocity", "method": {"name": "r²SCAN", "program": "The DFT code and BoltzTraP2 26.3.1", "known_error": "In our tests on 28 metals, its plasma frequencies missed the measured ones by 13% in the median and were mostly too high, most of all in the magnets Fe and FeSn, at 1.7 and 2.6 times the measured."}, "notes": ["BoltzTraP2 interpolated the bands from 396 irreducible k-points. The sums over the Fermi surface are at 300 K, without spin–orbit coupling. The plasma frequency is Drude's, unscreened. All electrons are taken to have one mean free path λ, which isn't calculated. Correlations that make electrons heavier are left out.", "These are the figures of the magnetic order that is given, and can change much with that order.", "The remaining notes are on the crystal's structure and ground state.", "r²SCAN can give a metal moments that are too large, or that the real one lacks, and can choose the wrong order."], "values": {"plasma_frequency_eV": 4.25, "rms_fermi_velocity_1e5_m_per_s": 4.93, "resistivity_times_mean_free_path_1e-16_ohm_m2": 14.9, "lowest_plasma_frequency_eV": 3.94, "highest_plasma_frequency_eV": 4.4, "resistivity_times_mean_free_path_along_best_axis_1e-16_ohm_m2": 13.5, "resistivity_times_mean_free_path_along_worst_axis_1e-16_ohm_m2": 18.6, "spin_polarisation_of_current_percent": 61}, "structure": {"cell": {"a": 3.174, "c": 12.649}, "sites": [["Sc", "2g", 0, 0, 0.1226], ["Sc", "2g", 0, 0, 0.3669], ["Co", "1c", 0.5, 0.5, 0], ["Co", "2h", 0.5, 0.5, 0.2501], ["Cu", "1d", 0.5, 0.5, 0.5]], "relaxed_in": "r²SCAN", "starting_structure": "a calculated one from the Alexandria database"}, "ground_state": {"method": "r²SCAN", "program": "dft", "energy_above_hull_meV_per_atom": 0, "magnetic_order": "ferromagnetic"}, "notes_on_the_results": {"notes": ["The plasma frequency is 4.40 eV in the ab plane and 3.94 along c, with a root mean square of 4.25.", "The resistivity times λ is 13.5 × 10⁻¹⁶ Ω m² in the ab plane and 18.6 along c, with a harmonic mean of 14.9.", "The mean plasma frequency is 3.82 eV for the majority spin and 1.88 eV for the minority spin, which add in squares. In these sums the two spins have 0.27 and 0.19 states per eV and atom, with root-mean-square velocities of 5.77 and 3.39 × 10⁵ m/s. With one relaxation time, the current's spin polarisation is 61%, in favour of the majority spin."]}, "run_times": {"this_property": ["r²SCAN single point with band energies, 5 runs (8 atoms, 676 k-points, spin-polarised): from 14 s (bands at 396 k-points) to 22 s (bands at 320 k-points) on 16 vCPUs (AMD EPYC), summing to 91 s.", "BoltzTraP2, band interpolation and Boltzmann transport, 3 runs (8 atoms, 11 bands): from 14 s (77 irreducible k-points) to 18 s (396 irreducible k-points) on 4 vCPUs (AMD EPYC), summing to 50 s.", "Together these used 28 vCPU-minutes."]}}